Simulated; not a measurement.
{"material": "amorphous Nb₀.₉Sr₀.₁O₂.₃₅ on GaN", "family": "amorphous insulators on GaN and silicon carbide", "design": {"channel": "GaN", "host": "Nb", "guest": "Sr", "share": 0.1, "nitrogen": 0}, "what": "one periodic stack of amorphous Nb₀.₉Sr₀.₁O₂.₃₅ and GaN(0001), with two interfaces", "formula": "Ga120Nb28Sr3H18N120O82", "method": "Quenched from the melt with the learned potential PET-MAD, and partly relaxed in r²SCAN with the channel's inner planes held. The barriers use this stack's line-up, HSE06 edges for the channel, and dielectric-dependent PBE0 edges for the vibrating glass. The channel is two mirrored halves, whose backs are capped with hydrogen and face each other across a gap.", "check_against_measurements": {"summary": "Barriers for holes were compared with 18 photoemission values from three groups, mostly of simple oxides on GaN. A change of insulator within one group's values was 0.63 eV off, against 1.03 eV for predicting no change, but among the metal oxides alone it was hardly better than predicting no change. Barriers for electrons failed the same check (1.6 eV off, no better than no change), and oxynitrides, the interface's own dipole and the other properties are unchecked.", "properties": {"barrier for holes": {"bar": "missed, with an error in a change of 0.63 eV, where 0.5 was allowed and predicting no change gives 1.03", "least_change_taken_as_resolved": "0.65 eV"}}, "failed": {"barrier for electrons": "an error in a change of 1.63 eV, against a bar of 0.50 and 1.60 for predicting no change"}}, "known_limit": "Against 12 measured cases on GaN and SiC, ten of this method's conduction edges were within about 0.8 eV, as often high as low. MgO's was about 3 eV too low, and that of an oxide of Al and Ti 1.5 eV too high. So a change in the barrier for electrons between insulators was no better than predicting none.", "caveats": ["By our own rule, a cell is partly crystallised if its cations' strongest Bragg peak is over half a perfect crystal's. Glassy ones have 0.15 to 0.4 of it, and some lie between.", "The hybrid's gaps of these glasses can miss those of real films by about 2 eV either way. Silica's is 9.9 eV against a measured 8.9 (Afanas'ev and Stesmans, 2000), and MgO's barriers on GaN are 2.3 eV for holes and 0.1 for electrons, against a measured 1.2 and 2.8 (Supardan and colleagues, 2019)."], "quench_ps": 13.8, "partly_crystallised": false, "strongest_bragg_peak_of_the_cations": 0.336, "barriers_ev": {"electrons": 0.889, "holes": 1.205}, "r2scan_gap_at_one_k_point_ev": 1.733, "largest_force_left_ev_angstrom": 0.07, "structure_from_learned_potential": {"lattice_angstrom": [[9.567, 5.524, 0.0], [-9.567, 5.524, 0.0], [0.0, 0.0, 49.09]], "sites_fractional": [["Ga", 0.9993, 0.503, 0.5704], ["Ga", 0.1639, 0.8362, 0.5717], ["Ga", 0.0007, 0.0032, 0.569], ["Ga", 0.1614, 0.3331, 0.5716], ["Ga", 0.3303, 0.6708, 0.5751], ["Ga", 0.3332, 0.172, 0.5712], ["Ga", 0.5001, 0.5036, 0.5703], ["Ga", 0.6683, 0.8393, 0.5714], ["Ga", 0.5007, 0.0058, 0.5713], ["Ga", 0.6652, 0.3373, 0.5713], ["Ga", 0.8325, 0.6705, 0.5715], ["Ga", 0.8319, 0.1724, 0.5714], ["N", 0.1675, 0.6708, 0.5591], ["N", 0.3317, 0.0032, 0.5592], ["N", 0.1675, 0.1713, 0.5575], ["N", 0.3301, 0.5039, 0.5603], ["N", 0.4972, 0.8349, 0.5599], ["N", 0.4995, 0.3362, 0.5576], ["N", 0.6668, 0.6719, 0.5584], ["N", 0.8343, 0.0065, 0.5583], ["N", 0.6661, 0.1715, 0.5577], ["N", 0.8322, 0.5036, 0.5587], ["N", 0.9981, 0.8348, 0.5574], ["N", 0.9989, 0.3364, 0.5575], ["Ga", 0.1675, 0.6674, 0.5192], ["Ga", 0.333, 0.0004, 0.5191], ["Ga", 0.1673, 0.1677, 0.5183], ["Ga", 0.3324, 0.5008, 0.5195], ["Ga", 0.499, 0.8329, 0.5195], ["Ga", 0.5, 0.3333, 0.5184], ["Ga", 0.6673, 0.6676, 0.5187], ["Ga", 0.8334, 0.0012, 0.5186], ["Ga", 0.6669, 0.1675, 0.5185], ["Ga", 0.833, 0.5003, 0.5188], ["Ga", 0.9999, 0.833, 0.5183], ["Ga", 0.9998, 0.3332, 0.5184], ["N", 0.0, 0.5, 0.5056], ["N", 0.1667, 0.8333, 0.5056], ["N", 0.0, 0.0, 0.5056], ["N", 0.1667, 0.3333, 0.5056], ["N", 0.3333, 0.6667, 0.5056], ["N", 0.3333, 0.1667, 0.5056], ["N", 0.5, 0.5, 0.5056], ["N", 0.6667, 0.8333, 0.5056], ["N", 0.5, 0.0, 0.5056], ["N", 0.6667, 0.3333, 0.5056], ["N", 0.8333, 0.6667, 0.5056], ["N", 0.8333, 0.1667, 0.5056], ["Ga", 0.0, 0.5, 0.4657], ["Ga", 0.1667, 0.8333, 0.4657], ["Ga", 0.0, 0.0, 0.4657], ["Ga", 0.1667, 0.3333, 0.4657], ["Ga", 0.3333, 0.6667, 0.4657], ["Ga", 0.3333, 0.1667, 0.4657], ["Ga", 0.5, 0.5, 0.4657], ["Ga", 0.6667, 0.8333, 0.4657], ["Ga", 0.5, 0.0, 0.4657], ["Ga", 0.6667, 0.3333, 0.4657], ["Ga", 0.8333, 0.6667, 0.4657], ["Ga", 0.8333, 0.1667, 0.4657], ["N", 0.1667, 0.6667, 0.4527], ["N", 0.3333, 1.0, 0.4527], ["N", 0.1667, 0.1667, 0.4527], ["N", 0.3333, 0.5, 0.4527], ["N", 0.5, 0.8333, 0.4527], ["N", 0.5, 0.3333, 0.4527], ["N", 0.6667, 0.6667, 0.4527], ["N", 0.8333, 1.0, 0.4527], ["N", 0.6667, 0.1667, 0.4527], ["N", 0.8333, 0.5, 0.4527], ["N", 0.0, 0.8333, 0.4527], ["N", 1.0, 0.3333, 0.4527], ["Ga", 0.1667, 0.6667, 0.4128], ["Ga", 0.3333, 1.0, 0.4128], ["Ga", 0.1667, 0.1667, 0.4128], ["Ga", 0.3333, 0.5, 0.4128], ["Ga", 0.5, 0.8333, 0.4128], ["Ga", 0.5, 0.3333, 0.4128], ["Ga", 0.6667, 0.6667, 0.4128], ["Ga", 0.8333, 1.0, 0.4128], ["Ga", 0.6667, 0.1667, 0.4128], ["Ga", 0.8333, 0.5, 0.4128], ["Ga", 0.0, 0.8333, 0.4128], ["Ga", 1.0, 0.3333, 0.4128], ["N", 0.0, 0.5, 0.3998], ["N", 0.1667, 0.8333, 0.3998], ["N", 0.0, 0.0, 0.3998], ["N", 0.1667, 0.3333, 0.3998], ["N", 0.3333, 0.6667, 0.3998], ["N", 0.3333, 0.1667, 0.3998], ["N", 0.5, 0.5, 0.3998], ["N", 0.6667, 0.8333, 0.3998], ["N", 0.5, 0.0, 0.3998], ["N", 0.6667, 0.3333, 0.3998], ["N", 0.8333, 0.6667, 0.3998], ["N", 0.8333, 0.1667, 0.3998], ["Ga", 0.0, 0.5, 0.3599], ["Ga", 0.1667, 0.8333, 0.3599], ["Ga", 0.0, 0.0, 0.3599], ["Ga", 0.1667, 0.3333, 0.3599], ["Ga", 0.3333, 0.6667, 0.3599], ["Ga", 0.3333, 0.1667, 0.3599], ["Ga", 0.5, 0.5, 0.3599], ["Ga", 0.6667, 0.8333, 0.3599], ["Ga", 0.5, 0.0, 0.3599], ["Ga", 0.6667, 0.3333, 0.3599], ["Ga", 0.8333, 0.6667, 0.3599], ["Ga", 0.8333, 0.1667, 0.3599], ["N", 0.1667, 0.6667, 0.3469], ["N", 0.3333, 1.0, 0.3469], ["N", 0.1667, 0.1667, 0.3469], ["N", 0.3333, 0.5, 0.3469], ["N", 0.5, 0.8333, 0.3469], ["N", 0.5, 0.3333, 0.3469], ["N", 0.6667, 0.6667, 0.3469], ["N", 0.8333, 1.0, 0.3469], ["N", 0.6667, 0.1667, 0.3469], ["N", 0.8333, 0.5, 0.3469], ["N", 0.0, 0.8333, 0.3469], ["N", 1.0, 0.3333, 0.3469], ["H", 0.3333, 1.0, 0.3261], ["H", 0.1667, 0.1667, 0.3261], ["H", 0.3333, 0.5, 0.3261], ["H", 0.5, 0.8333, 0.3261], ["H", 0.6667, 0.6667, 0.3261], ["H", 0.6667, 0.1667, 0.3261], ["H", 0.8333, 0.5, 0.3261], ["H", 0.0, 0.8333, 0.3261], ["H", 1.0, 0.3333, 0.3261], ["Ga", 0.0047, 0.5033, 0.0015], ["Ga", 0.164, 0.8297, 0.0025], ["Ga", 0.0144, 0.0013, 0.9987], ["Ga", 0.1664, 0.3363, 0.9985], ["Ga", 0.3339, 0.6651, 1.0], ["Ga", 0.3385, 0.178, 0.0011], ["Ga", 0.5029, 0.5037, 0.997], ["Ga", 0.6681, 0.8346, 0.0054], ["Ga", 0.489, 0.0051, 0.9963], ["Ga", 0.6702, 0.3339, 0.0004], ["Ga", 0.8333, 0.666, 0.0003], ["Ga", 0.8341, 0.1672, 0.999], ["N", 0.1704, 0.6674, 0.0146], ["N", 0.3276, 0.0029, 0.0139], ["N", 0.1686, 0.1732, 0.0132], ["N", 0.3337, 0.4999, 0.0125], ["N", 0.5008, 0.8392, 0.0109], ["N", 0.5073, 0.3399, 0.0131], ["N", 0.6693, 0.6691, 0.0134], ["N", 0.841, 0.0005, 0.0113], ["N", 0.6635, 0.1615, 0.0116], ["N", 0.8361, 0.5015, 0.0138], ["N", 0.9974, 0.8304, 0.0137], ["N", 0.9991, 0.3336, 0.0129], ["Ga", 0.167, 0.6665, 0.0536], ["Ga", 0.333, 0.0008, 0.053], ["Ga", 0.1671, 0.168, 0.0527], ["Ga", 0.3334, 0.4993, 0.0521], ["Ga", 0.4984, 0.8345, 0.0525], ["Ga", 0.5013, 0.3347, 0.0526], ["Ga", 0.6666, 0.6649, 0.0533], ["Ga", 0.8363, 0.0016, 0.0527], ["Ga", 0.6658, 0.1655, 0.0519], ["Ga", 0.8338, 0.5001, 0.0531], ["Ga", 0.9993, 0.833, 0.0531], ["Ga", 0.0006, 0.3335, 0.0526], ["N", 0.0, 0.5, 0.0659], ["N", 0.1667, 0.8333, 0.0659], ["N", 0.0, 0.0, 0.0659], ["N", 0.1667, 0.3333, 0.0659], ["N", 0.3333, 0.6667, 0.0659], ["N", 0.3333, 0.1667, 0.0659], ["N", 0.5, 0.5, 0.0659], ["N", 0.6667, 0.8333, 0.0659], ["N", 0.5, 0.0, 0.0659], ["N", 0.6667, 0.3333, 0.0659], ["N", 0.8333, 0.6667, 0.0659], ["N", 0.8333, 0.1667, 0.0659], ["Ga", 0.0, 0.5, 0.1058], ["Ga", 0.1667, 0.8333, 0.1058], ["Ga", 0.0, 0.0, 0.1058], ["Ga", 0.1667, 0.3333, 0.1058], ["Ga", 0.3333, 0.6667, 0.1058], ["Ga", 0.3333, 0.1667, 0.1058], ["Ga", 0.5, 0.5, 0.1058], ["Ga", 0.6667, 0.8333, 0.1058], ["Ga", 0.5, 0.0, 0.1058], ["Ga", 0.6667, 0.3333, 0.1058], ["Ga", 0.8333, 0.6667, 0.1058], ["Ga", 0.8333, 0.1667, 0.1058], ["N", 0.1667, 0.6667, 0.1189], ["N", 0.3333, 1.0, 0.1189], ["N", 0.1667, 0.1667, 0.1189], ["N", 0.3333, 0.5, 0.1189], ["N", 0.5, 0.8333, 0.1189], ["N", 0.5, 0.3333, 0.1189], ["N", 0.6667, 0.6667, 0.1189], ["N", 0.8333, 1.0, 0.1189], ["N", 0.6667, 0.1667, 0.1189], ["N", 0.8333, 0.5, 0.1189], ["N", 0.0, 0.8333, 0.1189], ["N", 1.0, 0.3333, 0.1189], ["Ga", 0.1667, 0.6667, 0.1587], ["Ga", 0.3333, 1.0, 0.1587], ["Ga", 0.1667, 0.1667, 0.1587], ["Ga", 0.3333, 0.5, 0.1587], ["Ga", 0.5, 0.8333, 0.1587], ["Ga", 0.5, 0.3333, 0.1587], ["Ga", 0.6667, 0.6667, 0.1587], ["Ga", 0.8333, 1.0, 0.1587], ["Ga", 0.6667, 0.1667, 0.1587], ["Ga", 0.8333, 0.5, 0.1587], ["Ga", 0.0, 0.8333, 0.1587], ["Ga", 1.0, 0.3333, 0.1587], ["N", 0.0, 0.5, 0.1718], ["N", 0.1667, 0.8333, 0.1718], ["N", 0.0, 0.0, 0.1718], ["N", 0.1667, 0.3333, 0.1718], ["N", 0.3333, 0.6667, 0.1718], ["N", 0.3333, 0.1667, 0.1718], ["N", 0.5, 0.5, 0.1718], ["N", 0.6667, 0.8333, 0.1718], ["N", 0.5, 0.0, 0.1718], ["N", 0.6667, 0.3333, 0.1718], ["N", 0.8333, 0.6667, 0.1718], ["N", 0.8333, 0.1667, 0.1718], ["Ga", 0.0, 0.5, 0.2116], ["Ga", 0.1667, 0.8333, 0.2116], ["Ga", 0.0, 0.0, 0.2116], ["Ga", 0.1667, 0.3333, 0.2116], ["Ga", 0.3333, 0.6667, 0.2116], ["Ga", 0.3333, 0.1667, 0.2116], ["Ga", 0.5, 0.5, 0.2116], ["Ga", 0.6667, 0.8333, 0.2116], ["Ga", 0.5, 0.0, 0.2116], ["Ga", 0.6667, 0.3333, 0.2116], ["Ga", 0.8333, 0.6667, 0.2116], ["Ga", 0.8333, 0.1667, 0.2116], ["N", 0.1667, 0.6667, 0.2247], ["N", 0.3333, 1.0, 0.2247], ["N", 0.1667, 0.1667, 0.2247], ["N", 0.3333, 0.5, 0.2247], ["N", 0.5, 0.8333, 0.2247], ["N", 0.5, 0.3333, 0.2247], ["N", 0.6667, 0.6667, 0.2247], ["N", 0.8333, 1.0, 0.2247], ["N", 0.6667, 0.1667, 0.2247], ["N", 0.8333, 0.5, 0.2247], ["N", 0.0, 0.8333, 0.2247], ["N", 1.0, 0.3333, 0.2247], ["H", 0.3333, 1.0, 0.2454], ["H", 0.1667, 0.1667, 0.2454], ["H", 0.3333, 0.5, 0.2454], ["H", 0.5, 0.8333, 0.2454], ["H", 0.6667, 0.6667, 0.2454], ["H", 0.6667, 0.1667, 0.2454], ["H", 0.8333, 0.5, 0.2454], ["H", 0.0, 0.8333, 0.2454], ["H", 1.0, 0.3333, 0.2454], ["O", 0.5192, 0.5309, 0.9619], ["O", 0.309, 0.6701, 0.963], ["Sr", 0.4055, 0.3852, 0.9271], ["Nb", 0.9964, 0.8157, 0.6309], ["O", 0.7529, 0.9119, 0.6869], ["O", 0.7047, 0.03, 0.83], ["Nb", 0.9403, 0.0212, 0.685], ["O", 0.0373, 0.8132, 0.8188], ["Nb", 0.9973, 0.2448, 0.9354], ["Nb", 0.3131, 0.6654, 0.6513], ["Nb", 0.8928, 0.4566, 0.8861], ["O", 0.0616, 0.5759, 0.7939], ["Sr", 0.863, 0.4469, 0.7029], ["O", 0.6476, 0.3369, 0.6092], ["O", 0.0911, 0.0093, 0.766], ["O", 0.8599, 0.1641, 0.9623], ["O", 0.226, 0.0729, 0.913], ["O", 0.5249, 0.5187, 0.8842], ["O", 0.9257, 0.3441, 0.9163], ["O", 0.951, 0.0669, 0.9188], ["O", 0.2763, 0.4682, 0.8467], ["Nb", 0.1906, 0.6891, 0.9396], ["O", 0.7751, 0.307, 0.8633], ["O", 0.129, 0.7688, 0.7189], ["Nb", 0.5072, 0.3662, 0.6319], ["Nb", 0.3766, 0.4191, 0.6849], ["Nb", 0.2239, 0.172, 0.7776], ["O", 0.1444, 0.2387, 0.8079], ["O", 0.059, 0.4451, 0.8679], ["O", 0.2619, 0.6074, 0.9111], ["O", 0.3324, 0.0479, 0.7008], ["O", 0.3299, 0.2051, 0.6086], ["O", 0.4273, 0.0162, 0.9622], ["Nb", 0.081, 0.3051, 0.7299], ["Nb", 0.088, 0.2981, 0.8379], ["Nb", 0.1677, 0.8717, 0.6895], ["O", 0.6929, 0.8699, 0.608], ["O", 0.2098, 0.2898, 0.7005], ["O", 0.5162, 0.9541, 0.8747], ["Nb", 0.6893, 0.8756, 0.6456], ["O", 0.0766, 0.447, 0.7141], ["Nb", 0.6486, 0.1728, 0.633], ["O", 0.4644, 0.1779, 0.8836], ["O", 0.0198, 0.9176, 0.8737], ["O", 0.8846, 0.5116, 0.752], ["O", 0.6354, 0.7188, 0.8368], ["O", 0.9404, 0.1393, 0.7132], ["O", 0.0031, 0.4833, 0.6076], ["O", 0.019, 0.6109, 0.9167], ["O", 0.2819, 0.7981, 0.6673], ["O", 0.824, 0.2028, 0.6084], ["O", 0.84, 0.6482, 0.9624], ["Nb", 0.4902, 0.5479, 0.851], ["O", 0.5631, 0.4797, 0.6619], ["O", 0.5253, 0.0466, 0.6078], ["O", 0.9298, 0.6115, 0.8638], ["O", 0.3184, 0.6783, 0.6131], ["O", 0.7551, 0.4565, 0.9096], ["O", 0.2077, 0.7394, 0.8654], ["O", 0.7435, 0.9069, 0.8816], ["Nb", 0.9218, 0.421, 0.7793], ["O", 0.1631, 0.8139, 0.9641], ["O", 0.1618, 0.2917, 0.9068], ["O", 0.1158, 0.2933, 0.6087], ["O", 0.0129, 0.1665, 0.6545], ["O", 0.1459, 0.331, 0.9608], ["Nb", 0.2425, 0.5989, 0.874], ["O", 0.3502, 0.201, 0.9631], ["O", 0.8381, 0.3217, 0.6541], ["O", 0.9441, 0.3074, 0.8204], ["Nb", 0.8476, 0.5071, 0.9447], ["O", 0.3866, 0.1811, 0.7571], ["O", 0.0338, 0.0054, 0.6062], ["O", 0.0312, 0.9341, 0.7], ["O", 0.6345, 0.2431, 0.7201], ["O", 0.7216, 0.3523, 0.9639], ["Nb", 0.9888, 0.351, 0.6318], ["O", 0.4811, 0.3825, 0.712], ["O", 0.3597, 0.5735, 0.6847], ["O", 0.3041, 0.128, 0.8096], ["O", 0.4856, 0.3925, 0.8322], ["O", 0.5387, 0.1567, 0.8332], ["O", 0.6669, 0.0306, 0.6517], ["O", 0.5348, 0.2179, 0.653], ["O", 0.992, 0.1525, 0.8616], ["Nb", 0.2561, 0.0162, 0.9487], ["O", 0.2704, 0.9773, 0.8551], ["O", 0.1403, 0.8294, 0.6088], ["O", 0.8705, 0.8798, 0.6488], ["O", 0.1439, 0.4891, 0.6526], ["O", 0.9713, 0.3001, 0.761], ["Nb", 0.7236, 0.2104, 0.8296], ["O", 0.2877, 0.8763, 0.9186], ["Sr", 0.0512, 0.7621, 0.7689], ["Nb", 0.3789, 0.9893, 0.8858], ["Nb", 0.387, 0.1987, 0.8427], ["O", 0.8513, 0.6886, 0.609], ["O", 0.0223, 0.5309, 0.9634], ["Nb", 0.6278, 0.8752, 0.8563], ["O", 0.0162, 0.7357, 0.6634], ["O", 0.4392, 0.699, 0.864], ["O", 0.7424, 0.3158, 0.798], ["O", 0.1513, 0.0108, 0.6519], ["O", 0.0913, 0.9977, 0.9652], ["O", 0.5172, 0.4967, 0.6071], ["O", 0.2234, 0.3114, 0.7547], ["Nb", 0.1544, 0.1527, 0.6309], ["Nb", 0.0882, 0.1085, 0.8918], ["O", 0.2469, 0.2077, 0.8623], ["Nb", 0.066, 0.8041, 0.8537], ["Nb", 0.4596, 0.2077, 0.722], ["O", 0.5143, 0.7278, 0.6501], ["O", 0.3166, 0.3168, 0.6502]]}, "structure_after_r2scan": {"lattice_angstrom": [[9.567, 5.524, 0.0], [-9.567, 5.524, 0.0], [0.0, 0.0, 49.09]], "sites_fractional": [["Ga", 0.9996, 0.4995, 0.5711], ["Ga", 0.1657, 0.8345, 0.5716], ["Ga", 0.0014, 0.9998, 0.5691], ["Ga", 0.1616, 0.33, 0.5712], ["Ga", 0.3309, 0.6671, 0.5754], ["Ga", 0.3336, 0.169, 0.571], ["Ga", 0.5006, 0.5006, 0.5706], ["Ga", 0.6682, 0.8361, 0.5715], ["Ga", 0.5005, 0.0021, 0.571], ["Ga", 0.6655, 0.3335, 0.5713], ["Ga", 0.8332, 0.667, 0.5711], ["Ga", 0.8318, 0.1688, 0.5713], ["N", 0.1677, 0.6676, 0.5595], ["N", 0.3326, 0.0011, 0.5589], ["N", 0.1678, 0.1683, 0.5575], ["N", 0.3308, 0.5008, 0.5603], ["N", 0.4971, 0.8314, 0.5598], ["N", 0.5001, 0.3336, 0.5577], ["N", 0.6672, 0.669, 0.5586], ["N", 0.8347, 0.0032, 0.5585], ["N", 0.6665, 0.1684, 0.5577], ["N", 0.8328, 0.4999, 0.5588], ["N", 0.9992, 0.8321, 0.5573], ["N", 0.9988, 0.3333, 0.5577], ["Ga", 0.1675, 0.6669, 0.5194], ["Ga", 0.3331, 0.0002, 0.5189], ["Ga", 0.1673, 0.1674, 0.5182], ["Ga", 0.3326, 0.5006, 0.5196], ["Ga", 0.4989, 0.8324, 0.5195], ["Ga", 0.5001, 0.3331, 0.5184], ["Ga", 0.6672, 0.6673, 0.5188], ["Ga", 0.8334, 0.0008, 0.5187], ["Ga", 0.6668, 0.1672, 0.5185], ["Ga", 0.8333, 0.4998, 0.5188], ["Ga", 0.0001, 0.8328, 0.5182], ["Ga", 0.9997, 0.3331, 0.5185], ["N", 0.0, 0.5, 0.5056], ["N", 0.1667, 0.8333, 0.5056], ["N", 0.0, 0.0, 0.5056], ["N", 0.1667, 0.3333, 0.5056], ["N", 0.3333, 0.6667, 0.5056], ["N", 0.3333, 0.1667, 0.5056], ["N", 0.5, 0.5, 0.5056], ["N", 0.6667, 0.8333, 0.5056], ["N", 0.5, 0.0, 0.5056], ["N", 0.6667, 0.3333, 0.5056], ["N", 0.8333, 0.6667, 0.5056], ["N", 0.8333, 0.1667, 0.5056], ["Ga", 0.0, 0.5, 0.4657], ["Ga", 0.1667, 0.8333, 0.4657], ["Ga", 0.0, 0.0, 0.4657], ["Ga", 0.1667, 0.3333, 0.4657], ["Ga", 0.3333, 0.6667, 0.4657], ["Ga", 0.3333, 0.1667, 0.4657], ["Ga", 0.5, 0.5, 0.4657], ["Ga", 0.6667, 0.8333, 0.4657], ["Ga", 0.5, 0.0, 0.4657], ["Ga", 0.6667, 0.3333, 0.4657], ["Ga", 0.8333, 0.6667, 0.4657], ["Ga", 0.8333, 0.1667, 0.4657], ["N", 0.1667, 0.6667, 0.4527], ["N", 0.3333, 1.0, 0.4527], ["N", 0.1667, 0.1667, 0.4527], ["N", 0.3333, 0.5, 0.4527], ["N", 0.5, 0.8333, 0.4527], ["N", 0.5, 0.3333, 0.4527], ["N", 0.6667, 0.6667, 0.4527], ["N", 0.8333, 1.0, 0.4527], ["N", 0.6667, 0.1667, 0.4527], ["N", 0.8333, 0.5, 0.4527], ["N", 0.0, 0.8333, 0.4527], ["N", 1.0, 0.3333, 0.4527], ["Ga", 0.1667, 0.6667, 0.4128], ["Ga", 0.3333, 1.0, 0.4128], ["Ga", 0.1667, 0.1667, 0.4128], ["Ga", 0.3333, 0.5, 0.4128], ["Ga", 0.5, 0.8333, 0.4128], ["Ga", 0.5, 0.3333, 0.4128], ["Ga", 0.6667, 0.6667, 0.4128], ["Ga", 0.8333, 1.0, 0.4128], ["Ga", 0.6667, 0.1667, 0.4128], ["Ga", 0.8333, 0.5, 0.4128], ["Ga", 0.0, 0.8333, 0.4128], ["Ga", 1.0, 0.3333, 0.4128], ["N", 0.0, 0.5, 0.3998], ["N", 0.1667, 0.8333, 0.3998], ["N", 0.0, 0.0, 0.3998], ["N", 0.1667, 0.3333, 0.3998], ["N", 0.3333, 0.6667, 0.3998], ["N", 0.3333, 0.1667, 0.3998], ["N", 0.5, 0.5, 0.3998], ["N", 0.6667, 0.8333, 0.3998], ["N", 0.5, 0.0, 0.3998], ["N", 0.6667, 0.3333, 0.3998], ["N", 0.8333, 0.6667, 0.3998], ["N", 0.8333, 0.1667, 0.3998], ["Ga", 0.0, 0.5, 0.3599], ["Ga", 0.1667, 0.8333, 0.3599], ["Ga", 0.0, 0.0, 0.3599], ["Ga", 0.1667, 0.3333, 0.3599], ["Ga", 0.3333, 0.6667, 0.3599], ["Ga", 0.3333, 0.1667, 0.3599], ["Ga", 0.5, 0.5, 0.3599], ["Ga", 0.6667, 0.8333, 0.3599], ["Ga", 0.5, 0.0, 0.3599], ["Ga", 0.6667, 0.3333, 0.3599], ["Ga", 0.8333, 0.6667, 0.3599], ["Ga", 0.8333, 0.1667, 0.3599], ["N", 0.1667, 0.6667, 0.3469], ["N", 0.3333, 1.0, 0.3469], ["N", 0.1667, 0.1667, 0.3469], ["N", 0.3333, 0.5, 0.3469], ["N", 0.5, 0.8333, 0.3469], ["N", 0.5, 0.3333, 0.3469], ["N", 0.6667, 0.6667, 0.3469], ["N", 0.8333, 1.0, 0.3469], ["N", 0.6667, 0.1667, 0.3469], ["N", 0.8333, 0.5, 0.3469], ["N", 0.0, 0.8333, 0.3469], ["N", 1.0, 0.3333, 0.3469], ["H", 0.3333, 1.0, 0.3261], ["H", 0.1667, 0.1667, 0.3261], ["H", 0.3333, 0.5, 0.3261], ["H", 0.5, 0.8333, 0.3261], ["H", 0.6667, 0.6667, 0.3261], ["H", 0.6667, 0.1667, 0.3261], ["H", 0.8333, 0.5, 0.3261], ["H", 0.0, 0.8333, 0.3261], ["H", 1.0, 0.3333, 0.3261], ["Ga", 0.0035, 0.5013, 0.0016], ["Ga", 0.1635, 0.8271, 0.002], ["Ga", 0.0147, 0.9989, 0.9989], ["Ga", 0.1645, 0.3332, 0.9983], ["Ga", 0.3332, 0.6621, 0.0003], ["Ga", 0.3376, 0.1761, 0.0008], ["Ga", 0.5025, 0.5027, 0.998], ["Ga", 0.6677, 0.8318, 0.0048], ["Ga", 0.4892, 0.0028, 0.9965], ["Ga", 0.6705, 0.3326, 0.0005], ["Ga", 0.8326, 0.6639, 0.0001], ["Ga", 0.8337, 0.1644, 0.9991], ["N", 0.17, 0.6656, 0.0145], ["N", 0.3273, 0.0011, 0.0136], ["N", 0.1685, 0.1716, 0.0133], ["N", 0.3315, 0.4966, 0.0128], ["N", 0.5003, 0.8367, 0.0109], ["N", 0.5069, 0.3376, 0.0131], ["N", 0.67, 0.6679, 0.0138], ["N", 0.8406, 0.998, 0.0115], ["N", 0.6636, 0.1598, 0.0117], ["N", 0.8358, 0.5002, 0.0139], ["N", 0.9975, 0.8277, 0.0137], ["N", 0.9984, 0.3316, 0.0128], ["Ga", 0.1669, 0.6665, 0.0535], ["Ga", 0.3327, 0.0006, 0.0528], ["Ga", 0.1672, 0.168, 0.0527], ["Ga", 0.3326, 0.4986, 0.0523], ["Ga", 0.4985, 0.8344, 0.0525], ["Ga", 0.5011, 0.3343, 0.0526], ["Ga", 0.667, 0.6652, 0.0534], ["Ga", 0.8361, 0.001, 0.0526], ["Ga", 0.6657, 0.1653, 0.052], ["Ga", 0.8337, 0.5002, 0.0531], ["Ga", 0.9993, 0.8325, 0.053], ["Ga", 0.0006, 0.3333, 0.0526], ["N", 0.0, 0.5, 0.0659], ["N", 0.1667, 0.8333, 0.0659], ["N", 0.0, 0.0, 0.0659], ["N", 0.1667, 0.3333, 0.0659], ["N", 0.3333, 0.6667, 0.0659], ["N", 0.3333, 0.1667, 0.0659], ["N", 0.5, 0.5, 0.0659], ["N", 0.6667, 0.8333, 0.0659], ["N", 0.5, 0.0, 0.0659], ["N", 0.6667, 0.3333, 0.0659], ["N", 0.8333, 0.6667, 0.0659], ["N", 0.8333, 0.1667, 0.0659], ["Ga", 0.0, 0.5, 0.1058], ["Ga", 0.1667, 0.8333, 0.1058], ["Ga", 0.0, 0.0, 0.1058], ["Ga", 0.1667, 0.3333, 0.1058], ["Ga", 0.3333, 0.6667, 0.1058], ["Ga", 0.3333, 0.1667, 0.1058], ["Ga", 0.5, 0.5, 0.1058], ["Ga", 0.6667, 0.8333, 0.1058], ["Ga", 0.5, 0.0, 0.1058], ["Ga", 0.6667, 0.3333, 0.1058], ["Ga", 0.8333, 0.6667, 0.1058], ["Ga", 0.8333, 0.1667, 0.1058], ["N", 0.1667, 0.6667, 0.1189], ["N", 0.3333, 1.0, 0.1189], ["N", 0.1667, 0.1667, 0.1189], ["N", 0.3333, 0.5, 0.1189], ["N", 0.5, 0.8333, 0.1189], ["N", 0.5, 0.3333, 0.1189], ["N", 0.6667, 0.6667, 0.1189], ["N", 0.8333, 1.0, 0.1189], ["N", 0.6667, 0.1667, 0.1189], ["N", 0.8333, 0.5, 0.1189], ["N", 0.0, 0.8333, 0.1189], ["N", 1.0, 0.3333, 0.1189], ["Ga", 0.1667, 0.6667, 0.1587], ["Ga", 0.3333, 1.0, 0.1587], ["Ga", 0.1667, 0.1667, 0.1587], ["Ga", 0.3333, 0.5, 0.1587], ["Ga", 0.5, 0.8333, 0.1587], ["Ga", 0.5, 0.3333, 0.1587], ["Ga", 0.6667, 0.6667, 0.1587], ["Ga", 0.8333, 1.0, 0.1587], ["Ga", 0.6667, 0.1667, 0.1587], ["Ga", 0.8333, 0.5, 0.1587], ["Ga", 0.0, 0.8333, 0.1587], ["Ga", 1.0, 0.3333, 0.1587], ["N", 0.0, 0.5, 0.1718], ["N", 0.1667, 0.8333, 0.1718], ["N", 0.0, 0.0, 0.1718], ["N", 0.1667, 0.3333, 0.1718], ["N", 0.3333, 0.6667, 0.1718], ["N", 0.3333, 0.1667, 0.1718], ["N", 0.5, 0.5, 0.1718], ["N", 0.6667, 0.8333, 0.1718], ["N", 0.5, 0.0, 0.1718], ["N", 0.6667, 0.3333, 0.1718], ["N", 0.8333, 0.6667, 0.1718], ["N", 0.8333, 0.1667, 0.1718], ["Ga", 0.0, 0.5, 0.2116], ["Ga", 0.1667, 0.8333, 0.2116], ["Ga", 0.0, 0.0, 0.2116], ["Ga", 0.1667, 0.3333, 0.2116], ["Ga", 0.3333, 0.6667, 0.2116], ["Ga", 0.3333, 0.1667, 0.2116], ["Ga", 0.5, 0.5, 0.2116], ["Ga", 0.6667, 0.8333, 0.2116], ["Ga", 0.5, 0.0, 0.2116], ["Ga", 0.6667, 0.3333, 0.2116], ["Ga", 0.8333, 0.6667, 0.2116], ["Ga", 0.8333, 0.1667, 0.2116], ["N", 0.1667, 0.6667, 0.2247], ["N", 0.3333, 1.0, 0.2247], ["N", 0.1667, 0.1667, 0.2247], ["N", 0.3333, 0.5, 0.2247], ["N", 0.5, 0.8333, 0.2247], ["N", 0.5, 0.3333, 0.2247], ["N", 0.6667, 0.6667, 0.2247], ["N", 0.8333, 1.0, 0.2247], ["N", 0.6667, 0.1667, 0.2247], ["N", 0.8333, 0.5, 0.2247], ["N", 0.0, 0.8333, 0.2247], ["N", 1.0, 0.3333, 0.2247], ["H", 0.3333, 1.0, 0.2454], ["H", 0.1667, 0.1667, 0.2454], ["H", 0.3333, 0.5, 0.2454], ["H", 0.5, 0.8333, 0.2454], ["H", 0.6667, 0.6667, 0.2454], ["H", 0.6667, 0.1667, 0.2454], ["H", 0.8333, 0.5, 0.2454], ["H", 0.0, 0.8333, 0.2454], ["H", 1.0, 0.3333, 0.2454], ["O", 0.5201, 0.5392, 0.9633], ["O", 0.303, 0.6556, 0.9634], ["Sr", 0.3823, 0.3927, 0.9304], ["Nb", 0.9988, 0.8092, 0.6299], ["O", 0.7596, 0.9013, 0.6858], ["O", 0.7035, 0.0033, 0.8308], ["Nb", 0.9492, 0.0002, 0.6827], ["O", 0.0257, 0.7848, 0.8187], ["Nb", 0.9937, 0.2268, 0.9349], ["Nb", 0.3128, 0.6461, 0.6518], ["Nb", 0.8861, 0.4318, 0.8858], ["O", 0.0558, 0.5451, 0.7938], ["Sr", 0.8496, 0.3951, 0.7045], ["O", 0.6482, 0.3271, 0.6092], ["O", 0.0857, 0.9797, 0.7667], ["O", 0.86, 0.1556, 0.9627], ["O", 0.215, 0.0521, 0.9135], ["O", 0.5033, 0.4905, 0.8859], ["O", 0.9212, 0.3246, 0.9157], ["O", 0.9445, 0.0465, 0.9196], ["O", 0.2684, 0.4404, 0.8471], ["Nb", 0.1876, 0.6761, 0.9394], ["O", 0.7693, 0.2856, 0.8627], ["O", 0.1228, 0.7389, 0.7193], ["Nb", 0.5074, 0.3543, 0.6312], ["Nb", 0.3836, 0.4017, 0.6855], ["Nb", 0.2206, 0.1424, 0.7779], ["O", 0.1358, 0.2054, 0.8085], ["O", 0.0557, 0.4276, 0.868], ["O", 0.2593, 0.5857, 0.9115], ["O", 0.3239, 0.0214, 0.7005], ["O", 0.3289, 0.1953, 0.6086], ["O", 0.4278, 0.0082, 0.9619], ["Nb", 0.0849, 0.2784, 0.7296], ["Nb", 0.083, 0.2701, 0.8377], ["Nb", 0.1608, 0.845, 0.6905], ["O", 0.6873, 0.8592, 0.6083], ["O", 0.2199, 0.2668, 0.7017], ["O", 0.5145, 0.9243, 0.875], ["Nb", 0.6854, 0.8628, 0.6459], ["O", 0.0802, 0.4207, 0.7142], ["Nb", 0.6456, 0.1583, 0.633], ["O", 0.4521, 0.1412, 0.8827], ["O", 0.0141, 0.8942, 0.8738], ["O", 0.8763, 0.4768, 0.7522], ["O", 0.6364, 0.6878, 0.8391], ["O", 0.9483, 0.1169, 0.7115], ["O", 0.0009, 0.4716, 0.6081], ["O", 0.0176, 0.595, 0.9168], ["O", 0.28, 0.7744, 0.6684], ["O", 0.8219, 0.1898, 0.6086], ["O", 0.8395, 0.6452, 0.9622], ["Nb", 0.482, 0.5185, 0.8518], ["O", 0.5643, 0.4654, 0.6616], ["O", 0.5223, 0.035, 0.6076], ["O", 0.9294, 0.5897, 0.8639], ["O", 0.3181, 0.6652, 0.6136], ["O", 0.7557, 0.4452, 0.9095], ["O", 0.2075, 0.722, 0.8676], ["O", 0.7369, 0.8777, 0.8832], ["Nb", 0.9175, 0.3879, 0.7793], ["O", 0.1635, 0.8058, 0.9638], ["O", 0.1508, 0.2702, 0.9063], ["O", 0.1172, 0.2869, 0.6083], ["O", 0.0101, 0.1606, 0.6534], ["O", 0.1456, 0.3203, 0.9604], ["Nb", 0.2392, 0.5759, 0.8743], ["O", 0.3514, 0.196, 0.963], ["O", 0.8343, 0.3064, 0.6545], ["O", 0.939, 0.2814, 0.8206], ["Nb", 0.8461, 0.5034, 0.9444], ["O", 0.3798, 0.1508, 0.7566], ["O", 0.035, 0.9987, 0.6062], ["O", 0.0215, 0.9025, 0.7012], ["O", 0.6234, 0.2, 0.7212], ["O", 0.7225, 0.3496, 0.9642], ["Nb", 0.9856, 0.3379, 0.6322], ["O", 0.4918, 0.3609, 0.7116], ["O", 0.3602, 0.5519, 0.6855], ["O", 0.3036, 0.1053, 0.8097], ["O", 0.4834, 0.3644, 0.8341], ["O", 0.5326, 0.1257, 0.8337], ["O", 0.6574, 0.0153, 0.6523], ["O", 0.5318, 0.2048, 0.6527], ["O", 0.9831, 0.1276, 0.8621], ["Nb", 0.2581, 0.0098, 0.9489], ["O", 0.2629, 0.9491, 0.8534], ["O", 0.1497, 0.8334, 0.6089], ["O", 0.8666, 0.8645, 0.6474], ["O", 0.1421, 0.4707, 0.6531], ["O", 0.9688, 0.2712, 0.7603], ["Nb", 0.7167, 0.181, 0.8293], ["O", 0.2871, 0.8586, 0.9187], ["Sr", 0.0373, 0.7291, 0.7687], ["Nb", 0.3717, 0.9521, 0.8843], ["Nb", 0.3802, 0.1701, 0.8437], ["O", 0.856, 0.6791, 0.6084], ["O", 0.0181, 0.5235, 0.9637], ["Nb", 0.628, 0.8467, 0.8566], ["O", 0.0211, 0.7275, 0.6618], ["O", 0.4329, 0.6743, 0.862], ["O", 0.7343, 0.2797, 0.7971], ["O", 0.1311, 0.0065, 0.6546], ["O", 0.0954, 0.9926, 0.966], ["O", 0.5151, 0.4877, 0.6074], ["O", 0.2227, 0.2863, 0.7561], ["Nb", 0.1531, 0.1499, 0.6306], ["Nb", 0.0791, 0.0823, 0.8919], ["O", 0.2376, 0.1798, 0.8625], ["Nb", 0.0609, 0.7818, 0.8533], ["Nb", 0.4541, 0.1796, 0.7217], ["O", 0.5146, 0.7105, 0.6512], ["O", 0.3177, 0.3035, 0.6507]]}, "definitions": "The barrier for holes is the channel's valence edge less the insulator's, and that for electrons is the insulator's conduction edge less the channel's. By our own rule, the glass's valence edge passes over one filled level for every 20 anions, which in oxides usually puts it 0.2 to 0.7 eV under the highest, and with nitrogen can put it further. Its conduction edge passes over up to as many empty levels that are spread over fewer than ten atoms.", "run_times": ["r²SCAN and HSE06 on the channel's crystal (4 atoms): 11 s on 16 vCPUs (Intel Xeon).", "melt, quench and vibrations of the glass with PET-MAD, 6 runs (97 atoms): 1,861 to 2,448 s each on 4 vCPUs (AMD EPYC).", "r²SCAN relaxation of the glass in the DFT code, 6 runs (97 atoms): 264 to 1,268 s each on 16 vCPUs (AMD EPYC, Intel Xeon).", "levels of the glass in the DFT code, once with HSE06 and twice with dielectric-dependent PBE0, 6 runs (97 atoms): 247 to 549 s each on 16 vCPUs (AMD EPYC).", "melt and quench of the insulator on the channel with PET-MAD, 10 runs (281 atoms): 1,310 to 5,133 s each on 16 vCPUs (AMD EPYC).", "r²SCAN relaxation of the stack in the DFT code, 10 runs (371 atoms): 496 to 934 s each on 16 vCPUs (AMD EPYC, Intel Xeon)."]}